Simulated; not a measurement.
{"formula": "YbCu4Al8", "space_group": "I4/mmm", "property": "electric field gradients and quadrupole couplings", "method": {"name": "r²SCAN", "program": "dft", "known_error": "In our tests on 74 crystals, 83 quadrupole couplings of various elements lay typically 10% from the measured ones, and within 25% four times in five, though small ones can be far off."}, "notes": ["The gradients are for atoms at rest. Vzz is the tensor's principal value of largest size. A coupling is the size of eQVzz/h, for the isotope's tabulated quadrupole moment Q (Stone, IAEA, INDC(NDS)-0833, 2021). A site's number counts its element's sites in the structure's order.", "Spin–orbit coupling is left out, which can move the gradients at and beside Yb. In our tests it moved some heavy elements' by next to nothing, and Bi's in Bi₂Se₃ by over half.", "The remaining notes are on the crystal's structure and ground state.", "r²SCAN binds trivalent Yb too weakly, by about 0.6 eV for each Yb atom beyond its usual error, and divalent YbCl₂ by 0.4, in our tests against measurement. It also puts Yb's filled 4f levels too high, which narrows the gap of a compound of divalent Yb or closes it."], "caution": "Some of these results are doubtful; see the notes after them.", "structure": {"cell": {"a": 8.73, "c": 5.078}, "sites": [["Yb", "2a", 0, 0, 0], ["Cu", "8f", 0.25, 0.25, 0.25], ["Al", "8i", 0.3472, 0, 0], ["Al", "8j", 0.2811, 0.5, 0]], "relaxed_in": "r²SCAN", "starting_structure": "a calculated one from the Materials Project"}, "values": {"sites": {"Yb": {"Vzz_1e21_V_per_m2": null}, "Cu": {"Vzz_1e21_V_per_m2": -2.25, "asymmetry": 0.7, "Vzz_axis": "at 22° to its shortest bond (to Cu)", "isotope": "63Cu", "quadrupole_coupling_size_MHz": 12.0, "highest_NQR_line_MHz": 6.46}, "Al1": {"Vzz_1e21_V_per_m2": 1.45, "asymmetry": 0.44, "isotope": "27Al", "quadrupole_coupling_size_MHz": 5.15, "highest_NQR_line_MHz": 1.49}, "Al2": {"Vzz_1e21_V_per_m2": 1.54, "asymmetry": 0.04, "isotope": "27Al", "quadrupole_coupling_size_MHz": 5.45, "highest_NQR_line_MHz": 1.64}}}, "ground_state": {"method": "r²SCAN", "program": "dft", "energy_above_hull_meV_per_atom": 0, "magnetic_order": "none"}, "notes_on_the_results": {"notes": ["In 10²¹ V/m², Vzz comes out as +0.81 (asymmetry 0.00) at Yb. That isn't given as a value, since the f shell may be partly filled, and this calculation can't be relied on for which of its orbitals are filled.", "By Löwdin's projections, Cu's d orbitals hold 9.70 electrons, and dxy + dx²−y² − (dxz + dyz)/2 − dz² is −0.04, with z along the axis of Vzz. These counts move charge from anions to cations, so they compare only between sites with like neighbours, and to about 0.03 electron. A positive imbalance makes Vzz more positive, but uneven p orbitals, which aren't counted, often outweigh it.", "At Al1 and Al2, a coarser mesh of k-points may change the gradient by up to a quarter, or by 0.04 × 10²¹ V/m² where it is small.", "The remaining notes are on the crystal's structure and ground state.", "Spin–orbit coupling takes the ground state's density of states at the Fermi level from 0.24 to 0.31 per eV per atom."]}, "run_times": {"this_property": ["r²SCAN single point with electric field gradients (13 atoms, 1,215 k-points): 11 s on 16 vCPUs (AMD EPYC).", "r²SCAN single point with electric field gradients (13 atoms, 500 k-points): 27 s on 4 vCPUs (AMD EPYC).", "r²SCAN single point (13 atoms, 500 k-points): 31 s on 4 vCPUs (AMD EPYC).", "Together these used 6.8 vCPU-minutes."]}}